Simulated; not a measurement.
{"series": "A free film of tetragonal (P4₂/nmc) HfO2 with (112) faces, 8 layers of cations thick, at its crystal's own lattice, with n × (NH3 taken up) on each face of the cell", "what_changes": "the number n", "about": "These values are gathered from the members' own records, and the series may have further members that aren't given here. A pair of members is compared in the methods that have both. The methods disagree on it if two put it in opposite orders, each by more than any stated margin, and it's otherwise too close to tell if one is within that margin. Signs are counted likewise. A percentage is null where the mean size is within the margin. Agreement between methods doesn't show that they're right.", "quantities": [{"quantity": "the film's energy over the compound's usual crystal, against free NH3 at 0 K, in meV per cation", "methods_and_checks": ["Single points, in VASP unless another code is named, on r²SCAN+rVV10 structures that the learned potential PET-MAD searched, at 0 K with static nuclei. One-shot HSE06 is HSE06's energy and levels on r²SCAN+rVV10's orbitals, without self-consistency. r²SCAN+rVV10's adsorption energies of water, with no vibrations, against 10 heats measured on oxides' powders: 39% off on average (our mark is 25%), and 10 are too large in size; the changes between them are 59% off (mark 50%), and 26 of 33 go the right way. This missed our marks. r²SCAN+rVV10's adsorption energies of water and ammonia, with no vibrations, against 6 from thermal desorption off single faces of TiO2 and MgO: 24% off on average (our mark is 25%), and 5 are too large in size; the changes between them are 40% off (mark 50%), and 6 of 6 go the right way. This met our marks. r²SCAN+rVV10's surface energies with water, against 7 measured on powders: 62% off on average (our mark is 25%), and 0 are too large in size; the changes between them are 92% off (mark 50%), and 13 of 17 go the right way. This missed our marks. A search with twice the effort, from another seed, found a lower form, by over 0.02 J/m², in 3 of 34 films with an ending or moved ions that keep their phase. The largest gain was 0.09 J/m², or 8% of their mean surface energy. The records give the forms so found, but a film with no such start may have missed as much."], "members": [{"member": "n = 1", "note": "A film that we count as having left this phase is 0.11 J/m² lower in r²SCAN+rVV10. Any faces with which it leaves its phase are passed over, so its faces needn't be those that it has at other thicknesses. The bare film that its change counts from is only metastable, 0.30 J/m² over one that has left the phase, in r²SCAN+rVV10.", "r²SCAN+rVV10": 472.1, "r²SCAN": 428.7, "PBEsol": 400.4, "LDA": 421.1, "one-shot HSE06": 400.0}, {"member": "n = 3", "note": "It has left its phase, as it was cut, and its middle fits the polar orthorhombic (Pca2₁) crystal. The bare film that its change counts from is only metastable, 0.30 J/m² over one that has left the phase, in r²SCAN+rVV10. Some of its molecules are on no cation, and its levels depend on how those are turned, so they aren't compared.", "r²SCAN+rVV10": 140.6, "r²SCAN": 147.4, "PBEsol": 116.0, "LDA": 37.5, "one-shot HSE06": 166.8}], "agreement": {"margin": 3.0, "all methods": {"on_each_member's_sign": {"agree": 2, "disagree": 0}, "on_each_pair's_order": {"agree": 1, "disagree": 0}}, "r²SCAN against r²SCAN+rVV10": {"on_each_member's_sign": {"agree": 2, "disagree": 0}, "on_each_pair's_order": {"agree": 1, "disagree": 0}, "mean_difference": -18.3, "mean_absolute_difference_as_percent_of_the_mean_size": 8.2, "mean_absolute_difference_in_changes_between_members_as_percent_of_their_mean_size": 15.1}, "PBEsol against r²SCAN+rVV10": {"on_each_member's_sign": {"agree": 2, "disagree": 0}, "on_each_pair's_order": {"agree": 1, "disagree": 0}, "mean_difference": -48.2, "mean_absolute_difference_as_percent_of_the_mean_size": 15.7, "mean_absolute_difference_in_changes_between_members_as_percent_of_their_mean_size": 14.2}, "LDA against r²SCAN+rVV10": {"on_each_member's_sign": {"agree": 2, "disagree": 0}, "on_each_pair's_order": {"agree": 1, "disagree": 0}, "mean_difference": -77.0, "mean_absolute_difference_as_percent_of_the_mean_size": 25.2, "mean_absolute_difference_in_changes_between_members_as_percent_of_their_mean_size": 15.7}, "one-shot HSE06 against r²SCAN+rVV10": {"on_each_member's_sign": {"agree": 2, "disagree": 0}, "on_each_pair's_order": {"agree": 1, "disagree": 0}, "mean_difference": -23.0, "mean_absolute_difference_as_percent_of_the_mean_size": 16.0, "mean_absolute_difference_in_changes_between_members_as_percent_of_their_mean_size": 29.7}}}, {"quantity": "the energy of the change from the bare film, against free NH3 at 0 K, in eV for each (NH3 taken up)", "methods_and_checks": ["Single points, in VASP unless another code is named, on r²SCAN+rVV10 structures that the learned potential PET-MAD searched, at 0 K with static nuclei. One-shot HSE06 is HSE06's energy and levels on r²SCAN+rVV10's orbitals, without self-consistency. r²SCAN+rVV10's adsorption energies of water, with no vibrations, against 10 heats measured on oxides' powders: 39% off on average (our mark is 25%), and 10 are too large in size; the changes between them are 59% off (mark 50%), and 26 of 33 go the right way. This missed our marks. r²SCAN+rVV10's adsorption energies of water and ammonia, with no vibrations, against 6 from thermal desorption off single faces of TiO2 and MgO: 24% off on average (our mark is 25%), and 5 are too large in size; the changes between them are 40% off (mark 50%), and 6 of 6 go the right way. This met our marks. r²SCAN+rVV10's surface energies with water, against 7 measured on powders: 62% off on average (our mark is 25%), and 0 are too large in size; the changes between them are 92% off (mark 50%), and 13 of 17 go the right way. This missed our marks. A search with twice the effort, from another seed, found a lower form, by over 0.02 J/m², in 3 of 34 films with an ending or moved ions that keep their phase. The largest gain was 0.09 J/m², or 8% of their mean surface energy. The records give the forms so found, but a film with no such start may have missed as much."], "members": [{"member": "n = 1", "note": "A film that we count as having left this phase is 0.11 J/m² lower in r²SCAN+rVV10. Any faces with which it leaves its phase are passed over, so its faces needn't be those that it has at other thicknesses. The bare film that its change counts from is only metastable, 0.30 J/m² over one that has left the phase, in r²SCAN+rVV10.", "r²SCAN+rVV10": -1.983, "r²SCAN": -1.913, "PBEsol": -1.742, "LDA": -1.889, "one-shot HSE06": -1.887}, {"member": "n = 3", "note": "It has left its phase, as it was cut, and its middle fits the polar orthorhombic (Pca2₁) crystal. The bare film that its change counts from is only metastable, 0.30 J/m² over one that has left the phase, in r²SCAN+rVV10. Some of its molecules are on no cation, and its levels depend on how those are turned, so they aren't compared.", "r²SCAN+rVV10": -1.545, "r²SCAN": -1.388, "PBEsol": -1.339, "LDA": -1.652, "one-shot HSE06": -1.251}], "agreement": {"margin": 0.03, "all methods": {"on_each_member's_sign": {"agree": 2, "disagree": 0}, "on_each_pair's_order": {"agree": 1, "disagree": 0}}, "r²SCAN against r²SCAN+rVV10": {"on_each_member's_sign": {"agree": 2, "disagree": 0}, "on_each_pair's_order": {"agree": 1, "disagree": 0}, "mean_difference": 0.114, "mean_absolute_difference_as_percent_of_the_mean_size": 6.4, "mean_absolute_difference_in_changes_between_members_as_percent_of_their_mean_size": 19.9}, "PBEsol against r²SCAN+rVV10": {"on_each_member's_sign": {"agree": 2, "disagree": 0}, "on_each_pair's_order": {"agree": 1, "disagree": 0}, "mean_difference": 0.224, "mean_absolute_difference_as_percent_of_the_mean_size": 12.7, "mean_absolute_difference_in_changes_between_members_as_percent_of_their_mean_size": 8.0}, "LDA against r²SCAN+rVV10": {"on_each_member's_sign": {"agree": 2, "disagree": 0}, "on_each_pair's_order": {"agree": 1, "disagree": 0}, "mean_difference": -0.0065, "mean_absolute_difference_as_percent_of_the_mean_size": 5.7, "mean_absolute_difference_in_changes_between_members_as_percent_of_their_mean_size": 45.9}, "one-shot HSE06 against r²SCAN+rVV10": {"on_each_member's_sign": {"agree": 2, "disagree": 0}, "on_each_pair's_order": {"agree": 1, "disagree": 0}, "mean_difference": 0.195, "mean_absolute_difference_as_percent_of_the_mean_size": 11.1, "mean_absolute_difference_in_changes_between_members_as_percent_of_their_mean_size": 45.2}}}]}